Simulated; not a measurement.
{"formula": "InSbTe3", "space_group": "R3m", "property": "Pockels effect", "method": {"name": "r²SCAN perturbation theory for χ⁽²⁾, the Raman tensors and the Born charges, and r²SCAN+rVV10 finite displacements for the vibrations at Γ, in a clamped cell at 0 K and at low optical frequency", "program": "The DFT code, with our own scripts for combining those by Veithen, Gonze and Ghosez's formula", "known_error": "The error of these figures isn't known, since our tests against measurement counted no such run."}, "notes": ["The remaining notes are on the crystal's structure and ground state.", "Without spin–orbit coupling, a narrow gap in r²SCAN+rVV10 of a compound of Sb, Te, Hg or Tl can be too wide as well as too narrow.", "With spin–orbit coupling a gap in r²SCAN+rVV10 is usually too narrow, so it needn't be nearer the real one than the gap without."], "caution": "Some of these results are doubtful; see the notes after them.", "structure": {"cell": {"a": 4.277, "c": 30.417}, "sites": [["In", "3a", 0, 0, 0], ["Sb", "3a", 0, 0, 0.205], ["Te", "3a", 0, 0, 0.3826], ["Te", "3a", 0, 0, 0.604], ["Te", "3a", 0, 0, 0.8165]], "relaxed_in": "r²SCAN+rVV10", "starting_structure": "a calculated one, made by putting other elements into a structure from the Materials Project or the Crystallography Open Database and relaxing it with the learned potential PET-OMat"}, "values": {"largest_r_pm_per_V": null, "largest_n3r_pm_per_V": null, "largest_n3r_over_the_permittivity_along_the_field_pm_per_V": null}, "ground_state": {"method": "r²SCAN+rVV10", "program": "dft", "energy_above_hull_meV_per_atom": 15, "magnetic_order": "none"}, "notes_on_the_results": {"notes": ["This run failed a check, so its figures are only in these notes, as calculated, and aren't given as values. In r²SCAN+rVV10 the gap is only 0.11 eV, under our limit of 0.3 eV, below which a response of third order may be far off.", "The electrons' response keeps r²SCAN's own gap, which is about 0.4 eV on its k-mesh, though a mesh can miss the band edges. The cell is clamped, as above its acoustic resonances, so the part that a piezoelectric strain adds is left out.", "r in pm/V, with its electrons' and its ions' parts in brackets, and x along a and z along c: r₃₃ = +8.07 (+4.55, +3.52), r₂₂ = −5.72 (+0.57, −6.29), r₅₁ = −2.64 (+1.79, −4.43), r₁₃ = +0.61 (+1.34, −0.73), and symmetry gives the rest.", "The largest coefficient for any polarisation of the light and direction of the field is 8.07 pm/V, for light polarised along c and a field along c. The clamped permittivity along that field is 24.5.", "Of that coefficient, taken as positive, the electrons give +4.55 pm/V and the ions +3.52. The ions' largest parts come from the vibrations at 69 cm⁻¹ (+2.48 pm/V, with its kinetic energy 66% on Te, 20% on Sb and 14% on In), 150 cm⁻¹ (+1.76 pm/V, with 53% on In and 44% on Te) and 114 cm⁻¹ (−0.53 pm/V, with 91% on Te).", "The electrons' refractive index n at low frequency is 5.097 for light polarised across c and 4.416 along it. A field E changes the refractive index n by −n³rE/2.", "The product n³r reaches 867 pm/V, for light polarised at θ = 73° from z and φ = −30° from x, and a field at θ = 79° from z and φ = 150° from x. There n is 5.024 and r is 6.84 pm/V, of which the electrons give −1.21 pm/V and the ions +8.04. The ions' largest parts come from the vibrations at 67 cm⁻¹ (+5.72 pm/V, with its kinetic energy 54% on Te and 44% on Sb) and 107 cm⁻¹ (+2.28 pm/V, with 79% on Te and 18% on Sb).", "The ratio of n³r to the clamped permittivity along the field reaches 28.3 pm/V, for about the same light and field as r.", "Spin–orbit coupling, which this response leaves out, closes the crystal's calculated gap, and if it closes the real one these values don't hold."]}, "run_times": {"this_property": ["r²SCAN DFPT Raman tensors and χ⁽²⁾ with their ground state (5 atoms, 64 k-points, 1,323-point k-mesh for the density and further k-points of its own for the field's response): 9.5 min on 16 vCPUs (AMD EPYC).", "r²SCAN+rVV10 finite-difference Γ-point phonons with their ground state (5 atoms, 338 k-points): 35 s on 16 vCPUs (AMD EPYC).", "r²SCAN DFPT permittivity and Born charges with their ground state (5 atoms, 338 k-points, 968-point k-mesh for the density and further k-points of its own for the field's response): 3.9 min on 4 vCPUs (Intel Xeon 6975P-C).", "Together these used 2.9 vCPU-hours."]}}